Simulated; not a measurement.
{"formula": "Mg5Pt10Si16", "space_group": "F-43m", "property": "optical response and colour of a metal", "method": {"name": "r²SCAN", "program": "dft", "known_error": "In our tests on 21 metals, its reflectance near 633 nm missed the measured one by 4 percentage points in the median, but by 19 to 28 in copper, TiN and AuAl₂, and in an earlier test by 38 in VN."}, "notes": ["The spectrum is that of independent particles, without local fields or spin–orbit coupling. The free electrons' damping isn't calculated, but taken as 0.1 eV. The transitions between bands are smeared by 0.1 eV, and their lifetimes, which would smooth peaks and dips, are left out.", "A reflectance is a flat surface's at normal incidence, and the colour is that of its mirror reflection in daylight. They and ε are means over polarisations. The film is free-standing and has that mean ε, and the sunlight is AM1.5G. The sphere is far smaller than the wavelength, and a value for a range is a mean over photon energy.", "The lowest plasmon is taken as the first energy at which ε₁ rises through zero with an ε₂ under 2, or under 5 if that zero is sharp. The strongest peak of energy loss can lie far higher. Over 8 eV ε₁ often grazes zero, so the plasmon can be many eV wide, and another zero could have counted. Its energy hasn't been tested against measurement."], "values": {"unscreened_plasma_energy_of_free_electrons_eV": 1.62, "lowest_plasmon_eV": 20.26, "interband_onset_eV": null, "reflectance_percent": {"450 nm": 50, "550 nm": 45, "633 nm": 46, "650 nm": 47}, "permittivity_at_633_nm": {"ε1": 12, "ε2": 18}, "interband_ε2": {"0.5 eV": 35, "0.75 eV": 10, "1 eV": 12, "1.25 eV": 13, "1.5 eV": 18, "2 eV": 17, "3 eV": 21, "5 eV": 10}, "colour_CIELAB": {"L*": 73, "a*": 1, "b*": -4, "C*": 4}, "sunlight_absorbed_by_an_opaque_piece_percent": 53, "daylight_through_a_10_nm_film_percent": 25, "absorption_of_a_small_sphere_in_water_um2_per_um3": {"400 to 700 nm": 8.5, "700 to 1350 nm": 3.2}, "mean_interband_ε2_from_800_to_2500_nm": 15}, "structure": {"cell": {"a": 12.607}, "sites": [["Mg", "4a", 0, 0, 0], ["Mg", "16e", 0.3437, 0.3437, 0.3437], ["Pt", "16e", 0.1264, 0.1264, 0.1264], ["Pt", "24f", 0.268, 0, 0], ["Si", "16e", 0.5721, 0.5721, 0.5721], ["Si", "48h", 0.1834, 0.1834, 0.9559]], "relaxed_in": "r²SCAN", "starting_structure": "a measured one from the Crystallography Open Database"}, "ground_state": {"method": "r²SCAN", "program": "dft", "energy_above_hull_meV_per_atom": 0, "magnetic_order": "none"}, "notes_on_the_results": {"notes": ["The mean ε₁ first rises through zero at 0.14 eV, but with an ε₂ of 111 that is too damped to count as a plasmon. The lowest zero that is sharp, or has little loss, is the plasmon at 20.26 eV.", "Up to 8 eV, the mean ε₂ of the transitions between bands has a local peak of 21 at 2.9 eV. It is already over 1 at 0.3 eV, the lowest energy that is looked at, so no onset is given. A clear window, in which it stays under 1 just above the plasmon, is looked for only where the plasmon lies under 5 eV.", "Between 0.5 and 5 eV, a small sphere of it in water absorbs with its most prominent peak at 0.68 eV, where its cross-section for each volume is 4.3 μm² per μm³ and ε is 2.7 + 14i. By 5 eV that cross-section has risen further, to 51. The sphere's plasmon needs ε₁ near −3.5 and a small ε₂."]}, "run_times": {"this_property": ["r²SCAN single point with independent-particle optics (31 atoms, 5×5×5 k-mesh, 199 empty bands): 16 min on 16 vCPUs (AMD EPYC)."]}}